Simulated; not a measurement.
{"material": "amorphous B₆₈N₂₄Si₈ at 2.803 g/cm³", "family": "covalent amorphous films", "design": {"base": "B", "second": "N", "second_percent": 24, "third": "Si", "third_percent": 8, "fourth": null, "fourth_percent": 0, "packing": 98}, "nominal_atomic_percent": {"B": 68.0, "N": 24.0, "Si": 8.0}, "method": "One cell of this glass, which learned potentials quenched from the melt and DFT then relaxed. One cell's values scatter about the glass's. Springs hindered gas molecules from forming while it was hot, and where there is Si they also hinder any O from bonding to C or H. The density is an input. So fast a quench leaves far more dangling bonds than a real film has, and the composition may really crystallise or unmix. VASP then calculated the cells in r²SCAN+rVV10 at one k-point, without spin. A cell counts as relaxed if no force is over 0.15 eV/Å. A learned potential proposes how the ions follow a strain or a field, and directions in which it slides are pinned. That can leave one cell's modulus a fifth too high. The moduli are Voigt's averages, an upper bound. Neighbours are counted within 0.4 Å of the sum of their covalent radii but not across four-membered rings, and their means are over the atoms other than hydrogen. The mean bond length averages each kind of bond's median, and leaves out bonds to hydrogen. The formation energy is from the elements' crystals and molecules, whose runs had their own cutoff and k-meshes, with no correction. The electrons' responses are plain r²SCAN's. The spectrum is of independent electrons on a finer mesh, with the empty bands raised by HSE06's shift. The index is at 633 nm, from ε∞ in a finite field, with that spectrum's dispersion. A defect's absorption can pull a cell's index below √ε∞.", "check_against_measurements": {"summary": "Against measurements on deposited films, at their measured densities, this method's mean error, and its root-mean-square error in a change, were: Young's modulus 15% high and 31% (9 cases, and 4 with no value); index 31% high and 76% (10 cases, and 7 with no value); dielectric constant κ 4% low and 23% (13 cases, and 1 with no value). Over amorphous materials of all sorts, they were 1% high and 2% for 50 bond lengths, and 1% high and 13% for 53 coordination numbers. The index did no better than predicting no change. No formation energy or thermal conductivity was compared.", "properties": {"Young's modulus": {"bar": "missed, with an error in a change of 31%, against a bar of 22% and 143% for predicting no change", "least_change_taken_as_resolved": "37%"}, "dielectric constant κ": {"bar": "missed, with an error in a change of 23%, against a bar of 15% and 40% for predicting no change", "least_change_taken_as_resolved": "27%"}, "mean bond length": {"bar": "missed, with an error in a change of 2.7% among films, against a bar of 2% and 22% for predicting no change", "least_change_taken_as_resolved": "4%"}, "mean coordination number": {"bar": "missed, with an error in a change of 13% (15% among films), against a bar of 10% and 69% for predicting no change", "least_change_taken_as_resolved": "17%"}}, "failed": {"refractive index": "an error in a change of 76%, against a bar of 3.5% and 18% for predicting no change"}}, "atoms_in_the_cell": {"B": 68, "N": 24, "Si": 8}, "density_g_per_cm3": 2.803, "youngs_modulus_gpa": 371.055, "mean_coordination": 4.82, "mean_bond_length_angstrom": 1.742, "formation_energy_ev_per_atom": -0.225, "pressure_gpa": 3.753, "bulk_modulus_gpa": 218.659, "shear_modulus_gpa": 152.425, "electronic_dielectric_constant": 14.573, "hse06_gap_between_levels_at_gamma_ev": 1.008, "failures": [], "structure_from_the_learned_potential": {"cubic_cell_side_angstrom": 9.157, "positions_angstrom": {"B": [[5.299, 6.631, 2.476], [2.465, 6.829, 3.161], [1.681, 4.633, 1.215], [5.644, 5.151, 7.208], [6.182, 9.153, 7.605], [8.973, 0.664, 3.917], [4.027, 7.524, 3.352], [8.573, 1.753, 8.3], [3.835, 0.565, 5.044], [7.276, 1.282, 6.917], [0.034, 1.588, 1.698], [6.209, 6.048, 5.096], [6.362, 0.587, 3.976], [1.137, 2.29, 3.073], [0.258, 4.565, 5.021], [2.23, 7.608, 0.33], [8.779, 8.247, 1.964], [1.297, 6.631, 6.416], [3.996, 2.103, 2.728], [8.013, 3.617, 0.728], [0.556, 0.09, 6.374], [2.402, 5.521, 7.042], [0.119, 2.554, 5.656], [3.157, 1.929, 1.187], [2.173, 3.333, 4.077], [4.966, 1.774, 1.036], [2.083, 6.273, 4.631], [2.323, 4.729, 8.568], [4.299, 4.051, 2.982], [4.82, 8.393, 2.055], [3.743, 5.836, 2.61], [7.006, 0.921, 8.812], [2.954, 7.019, 5.964], [4.401, 4.419, 0.118], [5.509, 0.733, 2.462], [5.561, 7.661, 8.221], [6.72, 1.534, 1.314], [3.105, 4.787, 3.973], [8.473, 7.902, 0.332], [4.101, 8.089, 5.004], [4.56, 5.834, 1.081], [1.089, 3.965, 2.678], [2.871, 1.516, 5.972], [4.829, 1.44, 4.005], [2.766, 3.483, 0.423], [3.362, 5.418, 5.525], [5.816, 4.31, 3.515], [8.4, 4.226, 7.435], [2.907, 1.697, 4.092], [2.548, 3.945, 6.286], [4.717, 6.673, 5.822], [3.276, 8.978, 6.558], [6.996, 3.682, 5.624], [4.212, 3.292, 1.425], [1.496, 6.025, 0.196], [6.19, 2.075, 4.7], [3.84, 0.812, 0.038], [6.939, 8.28, 8.982], [8.237, 6.829, 6.828], [2.394, 1.226, 2.538], [5.41, 7.408, 0.816], [0.717, 8.807, 0.447], [0.723, 7.598, 8.518], [4.387, 9.039, 7.87], [8.096, 3.052, 3.345], [5.26, 1.311, 8.441], [2.363, 6.234, 1.614], [3.903, 8.296, 0.356]], "N": [[0.275, 8.894, 4.905], [8.941, 4.386, 3.47], [5.274, 4.152, 8.113], [0.55, 1.173, 0.228], [8.815, 1.37, 6.732], [7.774, 4.982, 1.125], [7.888, 2.534, 1.778], [5.102, 6.518, 7.384], [0.643, 6.028, 5.149], [1.95, 0.611, 6.815], [6.223, 4.853, 5.947], [6.792, 3.342, 4.069], [7.421, 7.115, 5.588], [6.31, 5.75, 3.458], [3.353, 2.764, 6.63], [8.809, 0.385, 2.527], [8.215, 5.636, 7.645], [0.359, 7.708, 7.058], [8.407, 3.273, 8.524], [9.045, 2.091, 4.154], [8.553, 7.14, 2.898], [1.372, 3.549, 5.394], [6.42, 2.369, 6.229], [8.447, 3.81, 5.99]], "Si": [[2.142, 1.711, 8.54], [7.912, 5.597, 2.699], [2.572, 8.492, 2.143], [6.182, 8.505, 5.509], [8.621, 6.053, 0.097], [3.618, 6.388, 8.502], [4.973, 2.715, 7.25], [8.842, 7.366, 4.532]]}}, "structure_relaxed_by_dft": {"cubic_cell_side_angstrom": 9.157, "positions_angstrom": {"B": [[5.249, 6.584, 2.506], [2.387, 6.863, 3.175], [1.582, 4.728, 1.172], [5.666, 5.162, 7.245], [6.178, 0.006, 7.573], [9.022, 0.668, 3.905], [3.993, 7.525, 3.394], [8.61, 1.757, 8.286], [3.835, 0.558, 5.021], [7.318, 1.28, 6.888], [0.037, 1.639, 1.667], [6.172, 6.05, 5.112], [6.335, 0.586, 3.977], [1.139, 2.324, 2.98], [0.234, 4.558, 5.033], [2.253, 7.723, 0.352], [8.676, 8.248, 1.984], [1.261, 6.617, 6.401], [4.039, 2.026, 2.691], [7.963, 3.624, 0.706], [0.603, 0.077, 6.373], [2.436, 5.518, 7.022], [0.108, 2.551, 5.641], [3.119, 1.895, 1.185], [2.177, 3.307, 4.07], [4.948, 1.784, 1.136], [2.022, 6.2, 4.603], [2.361, 4.777, 8.559], [4.229, 4.032, 3.02], [4.83, 8.325, 2.055], [3.685, 5.84, 2.688], [7.168, 0.766, 8.77], [2.969, 6.879, 5.958], [4.346, 4.379, 0.142], [5.517, 0.653, 2.447], [5.566, 7.65, 8.276], [6.655, 1.511, 1.194], [3.039, 4.786, 3.978], [8.533, 7.965, 0.322], [4.004, 8.07, 5.107], [4.419, 5.788, 1.136], [1.01, 3.986, 2.618], [2.907, 1.553, 5.934], [4.841, 1.422, 4.008], [2.739, 3.485, 0.39], [3.316, 5.33, 5.499], [5.76, 4.288, 3.577], [8.391, 4.267, 7.434], [2.97, 1.735, 4.096], [2.583, 3.933, 6.281], [4.741, 6.735, 5.824], [3.397, 9.142, 6.569], [6.986, 3.685, 5.627], [4.161, 3.299, 1.466], [1.53, 6.098, 0.155], [6.248, 2.04, 4.69], [3.904, 0.817, 0.084], [7.236, 8.083, 8.411], [8.039, 7.055, 7.085], [2.412, 1.236, 2.545], [5.291, 7.236, 0.825], [0.798, 8.871, 0.381], [0.817, 7.573, 8.521], [4.456, 9.085, 7.909], [8.073, 3.03, 3.335], [5.406, 1.341, 8.605], [2.422, 6.245, 1.576], [3.961, 8.298, 0.305]], "N": [[0.306, 8.897, 4.901], [8.912, 4.388, 3.469], [5.275, 4.177, 8.155], [0.609, 1.22, 0.164], [8.838, 1.378, 6.71], [7.724, 4.998, 1.134], [7.85, 2.518, 1.724], [5.096, 6.527, 7.376], [0.6, 6.012, 5.172], [1.996, 0.686, 6.835], [6.195, 4.846, 5.957], [6.778, 3.329, 4.078], [7.383, 7.157, 5.627], [6.26, 5.727, 3.488], [3.397, 2.764, 6.672], [8.863, 0.383, 2.495], [8.214, 5.652, 7.687], [0.438, 7.735, 7.056], [8.387, 3.276, 8.511], [9.04, 2.093, 4.138], [8.475, 7.154, 2.933], [1.374, 3.531, 5.4], [6.424, 2.35, 6.235], [8.431, 3.811, 5.992]], "Si": [[2.218, 1.747, 8.451], [7.86, 5.594, 2.716], [2.552, 8.503, 2.204], [6.121, 8.464, 5.466], [8.661, 6.034, 0.129], [3.665, 6.386, 8.54], [5.044, 2.707, 7.334], [8.791, 7.372, 4.595]]}}, "run_times": ["melt and quenches on learned NEPs in LAMMPS, and an anneal on PET-MAD-S 1.6, 6 runs (100 atoms): 3,194 to 3,347 s each on 4 vCPUs (Intel Xeon).", "r²SCAN+rVV10 relaxation in VASP, 6 runs (100 atoms): 292 to 1,314 s each on 16 vCPUs (AMD EPYC, Intel Xeon).", "r²SCAN response to a field in VASP, with no result, 2 runs: 2,661 to 3,892 s each on 16 vCPUs (AMD EPYC).", "r²SCAN+rVV10 elastic constants in VASP, 6 runs (100 atoms): 548 to 1,324 s each on 16 vCPUs (AMD EPYC, Intel Xeon).", "HSE06 levels in VASP, 4 runs (100 atoms): 46 to 59 s each on 16 vCPUs (AMD EPYC, Intel Xeon).", "r²SCAN optical spectrum in VASP, 4 runs (100 atoms): 218 to 269 s each on 16 vCPUs (AMD EPYC, Intel Xeon).", "r²SCAN response to a field in VASP, 2 runs (100 atoms): 374 to 901 s each on 16 vCPUs (AMD EPYC, Intel Xeon).", "r²SCAN+rVV10 force constants in VASP, 2 runs (100 atoms): 445 to 809 s each on 16 vCPUs (AMD EPYC, Intel Xeon)."]}